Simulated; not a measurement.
{"material": "Si₀.₄₀₆₂₅Ge₀.₅₉₃₇₅/Si₀.₀₆₂₅Ge₀.₉₃₇₅ on Ge(001)", "family": "junctions of silicon, germanium and tin", "design": {"substrate": "Ge", "face": "001", "first": "Si0.40625Ge0.59375", "second": "Si0.0625Ge0.9375"}, "junction": "Si₀.₄₀₆₂₅Ge₀.₅₉₃₇₅/Si₀.₀₆₂₅Ge₀.₉₃₇₅ on Ge(001)", "substrate": "Ge", "face": "001", "method": "VASP. Each layer is strained to the substrate's lattice and relaxed in r²SCAN+rVV10. Its band edges are HSE06's, plus the shift that spin–orbit coupling gives the valence edge in r²SCAN. A superlattice of the two, relaxed in r²SCAN, lines them up. An alloy's conduction edge is the centre of its lowest unfolded valley. Its valence edge comes from the centre of its cell's three top levels, split again by the standard three-band formula, with its parents' calculated splitting under this strain and the cell's own strength of spin–orbit coupling.", "check_against_measurements": {"summary": "Against 19 measured junctions on (001), the barrier for holes missed by 0.10 eV on average, which passed narrowly. Most were measured by only one laboratory each, 17 have pure silicon as one side, and only three differ in tin, by up to 10%. The four barriers for electrons all join silicon to alloys with at most 35% germanium, so those in germanium-rich or tin alloys are unchecked, as are junctions of germanium with its tin alloys, the (110) face and the gaps.", "properties": {"barrier for holes": {"bar": "met", "least_change_taken_as_resolved": "0.2 eV"}, "barrier for electrons": {"bar": "missed, with only four measured junctions against the six needed, though those were 0.05 eV off on average", "least_change_taken_as_resolved": "0.2 eV"}}}, "limits": "The atoms are at rest and the interfaces abrupt. Each layer is taken as coherent and uniform, whether or not it could be grown so. This method's gaps are mostly too small, by up to about 0.3 eV in cubic III–V compounds, 0.5 in cubic II–VI ones and 0.9 in ZnO, so it can close a narrow gap that is really open. Against the centre of the top levels in cells of 256 atoms, in r²SCAN without spin–orbit coupling, an alloy's valence edge was mostly within 0.04 eV, but up to 0.12 too low in alloys of very unlike anions, whose highest, partly localised level lay up to 0.18 above it. The small cell also mixes the valleys, so the conduction edge can lie 0.3 eV above the cell's lowest level, and is then uncertain by about 0.1.", "definition": "A barrier is the step in energy that a carrier meets in passing from the first layer into the second, as the mean of the superlattice's two interfaces. For electrons it is the second layer's conduction edge less the first's, and for holes the first layer's valence edge less the second's.", "barriers_eV": {"HSE06": {"electrons": 0.248, "holes": -0.143}, "HSE06 with spin–orbit coupling": {"electrons": 0.248, "holes": -0.198}}, "alignment_as_calculated": "of type II, with electrons in the first layer and holes in the second, whose edges lie 0.51 eV apart, though its smaller barrier is near enough to zero for the method's error to change the type", "first_layer": {"material": "Si0.40625Ge0.59375", "cell": "one special quasirandom structure of 32 atoms", "unstrained_a_by_Vegards_law_A": 5.561, "mean_strain_in_plane_percent": 1.6, "strain_along_growth_axis_percent": -1.36, "mean_tensile_stress_in_plane_GPa": 2.7, "mean_bond_lengths_A": {"Ge–Ge": 2.457, "Si–Ge": 2.413, "Si–Si": 2.381}, "band_gap_eV": {"HSE06": 0.738, "HSE06 with spin–orbit coupling": 0.71}, "HSE06_valleys_above_conduction_edge_eV": {"Δ": [0.3, 0.3, 0.0], "X": [0.41, 0.41, 0.14], "L": [0.37, 0.36, 0.38, 0.37], "Γ": [1.11]}, "splitting_of_top_two_valence_bands_from_its_parents_under_this_strain_eV": 0.171, "small_cells_own_highest_level_above_the_valence_edge_eV": -0.004, "structure_before_relaxing": {"cell_A": [[7.99, 0.0, 0.0], [0.0, 7.99, 0.0], [0.0, 0.0, 10.957]], "symbols": ["Si", "Si", "Ge", "Ge", "Ge", "Si", "Si", "Ge", "Ge", "Ge", "Ge", "Ge", "Ge", "Si", "Ge", "Ge", "Si", "Ge", "Si", "Ge", "Ge", "Si", "Ge", "Si", "Si", "Ge", "Ge", "Si", "Ge", "Ge", "Si", "Si"], "positions_A": [[0.0, 0.0, 0.685], [1.998, 0.0, 2.054], [1.998, 1.998, 3.424], [0.0, 1.998, 4.794], [0.0, 0.0, 6.163], [1.998, 0.0, 7.533], [1.998, 1.998, 8.903], [0.0, 1.998, 10.272], [0.0, 3.995, 0.685], [1.998, 3.995, 2.054], [1.998, 5.993, 3.424], [0.0, 5.993, 4.794], [0.0, 3.995, 6.163], [1.998, 3.995, 7.533], [1.998, 5.993, 8.903], [0.0, 5.993, 10.272], [3.995, 0.0, 0.685], [5.993, 0.0, 2.054], [5.993, 1.998, 3.424], [3.995, 1.998, 4.794], [3.995, 0.0, 6.163], [5.993, 0.0, 7.533], [5.993, 1.998, 8.903], [3.995, 1.998, 10.272], [3.995, 3.995, 0.685], [5.993, 3.995, 2.054], [5.993, 5.993, 3.424], [3.995, 5.993, 4.794], [3.995, 3.995, 6.163], [5.993, 3.995, 7.533], [5.993, 5.993, 8.903], [3.995, 5.993, 10.272]]}, "structure_after_relaxing": {"cell_A": [[7.99, 0.0, 0.0], [0.0, 7.99, 0.0], [0.0, 0.0, 10.971]], "symbols": ["Si", "Si", "Ge", "Ge", "Ge", "Si", "Si", "Ge", "Ge", "Ge", "Ge", "Ge", "Ge", "Si", "Ge", "Ge", "Si", "Ge", "Si", "Ge", "Ge", "Si", "Ge", "Si", "Si", "Ge", "Ge", "Si", "Ge", "Ge", "Si", "Si"], "positions_A": [[0.026, 0.0, 0.701], [2.009, -0.007, 2.002], [2.006, 1.963, 3.388], [-0.024, 1.987, 4.784], [-0.004, 0.004, 6.237], [2.015, 0.024, 7.569], [2.034, 1.993, 8.902], [0.036, 1.962, 10.272], [-0.004, 3.995, 0.674], [2.036, 4.004, 2.023], [2.033, 6.029, 3.411], [0.013, 6.001, 4.809], [0.027, 3.99, 6.205], [2.01, 3.97, 7.573], [2.029, 5.997, 8.908], [-0.023, 6.029, 10.279], [3.969, 0.005, 0.653], [5.981, 0.028, 2.024], [5.984, 1.993, 3.417], [4.019, 1.984, 4.788], [3.999, -0.025, 6.198], [5.975, -0.029, 7.577], [5.958, 1.963, 8.932], [3.962, 1.99, 10.295], [3.999, 3.992, 0.627], [5.953, 3.968, 2.047], [5.959, 5.998, 3.441], [3.984, 6.005, 4.811], [3.967, 4.018, 6.168], [5.979, 4.026, 7.582], [5.961, 6.028, 8.939], [4.015, 6.002, 10.301]]}}, "second_layer": {"material": "Si0.0625Ge0.9375", "cell": "one special quasirandom structure of 32 atoms", "unstrained_a_by_Vegards_law_A": 5.637, "mean_strain_in_plane_percent": 0.23, "strain_along_growth_axis_percent": -0.19, "mean_tensile_stress_in_plane_GPa": 0.4, "mean_bond_lengths_A": {"Ge–Ge": 2.448, "Si–Ge": 2.409}, "band_gap_eV": {"HSE06": 0.842, "HSE06 with spin–orbit coupling": 0.76}, "HSE06_valleys_above_conduction_edge_eV": {"L": [0.0, 0.0, 0.0, 0.0], "Δ": [0.2, 0.2, 0.15], "Γ": [0.19], "X": [0.38, 0.34, 0.31]}, "splitting_of_top_two_valence_bands_from_its_parents_under_this_strain_eV": 0.021, "small_cells_own_highest_level_above_the_valence_edge_eV": 0.001, "structure_before_relaxing": {"cell_A": [[7.99, 0.0, 0.0], [0.0, 7.99, 0.0], [0.0, 0.0, 11.25]], "symbols": ["Ge", "Si", "Ge", "Ge", "Ge", "Ge", "Ge", "Ge", "Ge", "Ge", "Ge", "Ge", "Ge", "Ge", "Ge", "Ge", "Ge", "Ge", "Ge", "Ge", "Ge", "Ge", "Ge", "Si", "Ge", "Ge", "Ge", "Ge", "Ge", "Ge", "Ge", "Ge"], "positions_A": [[0.0, 0.0, 0.703], [1.998, 0.0, 2.109], [1.998, 1.998, 3.516], [0.0, 1.998, 4.922], [0.0, 0.0, 6.328], [1.998, 0.0, 7.734], [1.998, 1.998, 9.14], [0.0, 1.998, 10.547], [0.0, 3.995, 0.703], [1.998, 3.995, 2.109], [1.998, 5.993, 3.516], [0.0, 5.993, 4.922], [0.0, 3.995, 6.328], [1.998, 3.995, 7.734], [1.998, 5.993, 9.14], [0.0, 5.993, 10.547], [3.995, 0.0, 0.703], [5.993, 0.0, 2.109], [5.993, 1.998, 3.516], [3.995, 1.998, 4.922], [3.995, 0.0, 6.328], [5.993, 0.0, 7.734], [5.993, 1.998, 9.14], [3.995, 1.998, 10.547], [3.995, 3.995, 0.703], [5.993, 3.995, 2.109], [5.993, 5.993, 3.516], [3.995, 5.993, 4.922], [3.995, 3.995, 6.328], [5.993, 3.995, 7.734], [5.993, 5.993, 9.14], [3.995, 5.993, 10.547]]}, "structure_after_relaxing": {"cell_A": [[7.99, 0.0, 0.0], [0.0, 7.99, 0.0], [0.0, 0.0, 11.253]], "symbols": ["Ge", "Si", "Ge", "Ge", "Ge", "Ge", "Ge", "Ge", "Ge", "Ge", "Ge", "Ge", "Ge", "Ge", "Ge", "Ge", "Ge", "Ge", "Ge", "Ge", "Ge", "Ge", "Ge", "Si", "Ge", "Ge", "Ge", "Ge", "Ge", "Ge", "Ge", "Ge"], "positions_A": [[0.028, 0.001, 0.727], [2.002, 0.004, 2.103], [1.998, 1.969, 3.493], [0.005, 1.994, 4.917], [0.0, 0.005, 6.336], [2.002, 0.005, 7.743], [2.026, 1.998, 9.167], [0.004, 1.993, 10.556], [0.0, 3.995, 0.703], [2.002, 3.991, 2.103], [2.003, 6.021, 3.486], [0.005, 5.997, 4.917], [0.004, 3.991, 6.33], [2.002, 3.99, 7.743], [1.998, 5.993, 9.143], [0.004, 5.998, 10.556], [3.967, 0.028, 0.703], [5.988, 0.004, 2.104], [5.993, 1.997, 3.517], [3.99, 1.993, 4.917], [3.995, 0.0, 6.33], [5.989, 0.005, 7.743], [5.965, 1.993, 9.173], [3.991, 1.993, 10.557], [3.994, 3.968, 0.68], [5.988, 3.991, 2.104], [5.989, 5.993, 3.511], [3.991, 5.997, 4.917], [3.991, 3.995, 6.324], [5.988, 3.99, 7.743], [5.992, 5.997, 9.149], [3.991, 5.997, 10.556]]}}, "superlattice_before_relaxing": {"cell_A": [[7.99, 0.0, 0.0], [0.0, 7.99, 0.0], [0.0, 0.0, 33.336]], "symbols": ["Si", "Si", "Ge", "Ge", "Ge", "Si", "Si", "Ge", "Ge", "Ge", "Ge", "Ge", "Ge", "Si", "Ge", "Ge", "Si", "Ge", "Si", "Ge", "Ge", "Si", "Ge", "Si", "Si", "Ge", "Ge", "Si", "Ge", "Ge", "Si", "Si", "Si", "Si", "Ge", "Ge", "Ge", "Ge", "Ge", "Ge", "Si", "Ge", "Si", "Ge", "Si", "Ge", "Ge", "Si", "Ge", "Si", "Ge", "Ge", "Ge", "Ge", "Ge", "Ge", "Ge", "Ge", "Ge", "Ge", "Ge", "Ge", "Ge", "Ge", "Ge", "Ge", "Ge", "Ge", "Ge", "Ge", "Ge", "Si", "Ge", "Ge", "Ge", "Ge", "Ge", "Ge", "Ge", "Ge", "Ge", "Si", "Ge", "Ge", "Ge", "Ge", "Ge", "Ge", "Ge", "Ge", "Ge", "Ge", "Ge", "Ge", "Ge", "Ge"], "positions_A": [[0.026, 0.0, 0.701], [2.009, 7.983, 2.002], [2.006, 1.963, 3.388], [7.967, 1.987, 4.784], [7.987, 0.004, 6.237], [2.015, 0.024, 7.569], [2.034, 1.993, 8.902], [0.036, 1.962, 10.272], [7.986, 3.995, 0.674], [2.036, 4.004, 2.023], [2.033, 6.029, 3.411], [0.013, 6.001, 4.809], [0.027, 3.99, 6.205], [2.01, 3.97, 7.573], [2.029, 5.997, 8.908], [7.967, 6.029, 10.279], [3.969, 0.005, 0.653], [5.981, 0.028, 2.024], [5.984, 1.993, 3.417], [4.019, 1.984, 4.788], [3.999, 7.966, 6.198], [5.975, 7.961, 7.577], [5.958, 1.963, 8.932], [3.962, 1.99, 10.295], [3.999, 3.992, 0.627], [5.953, 3.968, 2.047], [5.959, 5.998, 3.441], [3.984, 6.005, 4.811], [3.967, 4.018, 6.168], [5.979, 4.026, 7.582], [5.961, 6.028, 8.939], [4.015, 6.002, 10.301], [0.026, 0.0, 11.672], [2.009, 7.983, 12.973], [2.006, 1.963, 14.359], [7.967, 1.987, 15.755], [7.986, 3.995, 11.645], [2.036, 4.004, 12.994], [2.033, 6.029, 14.382], [0.013, 6.001, 15.78], [3.969, 0.005, 11.625], [5.981, 0.028, 12.995], [5.984, 1.993, 14.388], [4.019, 1.984, 15.759], [3.999, 3.992, 11.598], [5.953, 3.968, 13.018], [5.959, 5.998, 14.412], [3.984, 6.005, 15.782], [0.028, 0.001, 17.184], [2.002, 0.004, 18.56], [1.998, 1.969, 19.949], [0.005, 1.994, 21.373], [0.0, 0.005, 22.793], [2.002, 0.005, 24.2], [2.026, 1.998, 25.623], [0.004, 1.993, 27.013], [0.0, 3.995, 17.16], [2.002, 3.991, 18.56], [2.003, 6.021, 19.943], [0.005, 5.997, 21.373], [0.004, 3.991, 22.786], [2.002, 3.99, 24.199], [1.998, 5.993, 25.6], [0.004, 5.998, 27.013], [3.967, 0.028, 17.16], [5.988, 0.004, 18.56], [5.993, 1.997, 19.973], [3.99, 1.993, 21.373], [3.995, 0.0, 22.786], [5.989, 0.005, 24.2], [5.965, 1.993, 25.63], [3.991, 1.993, 27.013], [3.994, 3.968, 17.136], [5.988, 3.991, 18.56], [5.989, 5.993, 19.967], [3.991, 5.997, 21.373], [3.991, 3.995, 22.78], [5.988, 3.99, 24.2], [5.992, 5.997, 25.606], [3.991, 5.997, 27.013], [0.028, 0.001, 28.436], [2.002, 0.004, 29.813], [1.998, 1.969, 31.202], [0.005, 1.994, 32.626], [0.0, 3.995, 28.413], [2.002, 3.991, 29.813], [2.003, 6.021, 31.196], [0.005, 5.997, 32.626], [3.967, 0.028, 28.413], [5.988, 0.004, 29.813], [5.993, 1.997, 31.226], [3.99, 1.993, 32.626], [3.994, 3.968, 28.389], [5.988, 3.991, 29.813], [5.989, 5.993, 31.22], [3.991, 5.997, 32.626]]}, "superlattice_after_relaxing": {"cell_A": [[7.99, 0.0, 0.0], [0.0, 7.99, 0.0], [0.0, 0.0, 33.336]], "symbols": ["Si", "Si", "Ge", "Ge", "Ge", "Si", "Si", "Ge", "Ge", "Ge", "Ge", "Ge", "Ge", "Si", "Ge", "Ge", "Si", "Ge", "Si", "Ge", "Ge", "Si", "Ge", "Si", "Si", "Ge", "Ge", "Si", "Ge", "Ge", "Si", "Si", "Si", "Si", "Ge", "Ge", "Ge", "Ge", "Ge", "Ge", "Si", "Ge", "Si", "Ge", "Si", "Ge", "Ge", "Si", "Ge", "Si", "Ge", "Ge", "Ge", "Ge", "Ge", "Ge", "Ge", "Ge", "Ge", "Ge", "Ge", "Ge", "Ge", "Ge", "Ge", "Ge", "Ge", "Ge", "Ge", "Ge", "Ge", "Si", "Ge", "Ge", "Ge", "Ge", "Ge", "Ge", "Ge", "Ge", "Ge", "Si", "Ge", "Ge", "Ge", "Ge", "Ge", "Ge", "Ge", "Ge", "Ge", "Ge", "Ge", "Ge", "Ge", "Ge"], "positions_A": [[0.02, -0.005, 0.684], [2.0, 7.986, 1.999], [1.998, 1.96, 3.393], [7.964, 1.987, 4.791], [7.986, 0.003, 6.24], [2.015, 0.025, 7.568], [2.034, 1.994, 8.9], [0.035, 1.964, 10.269], [7.993, 4.0, 0.654], [2.027, 3.999, 2.03], [2.028, 6.031, 3.409], [0.016, 6.0, 4.817], [0.028, 3.988, 6.209], [2.011, 3.968, 7.572], [2.029, 5.996, 8.905], [7.966, 6.028, 10.275], [3.975, 0.004, 0.684], [5.991, 0.018, 2.033], [5.992, 1.994, 3.412], [4.021, 1.983, 4.782], [3.999, 7.966, 6.197], [5.974, 7.961, 7.576], [5.957, 1.963, 8.929], [3.962, 1.991, 10.288], [3.993, 3.99, 0.655], [5.963, 3.975, 2.043], [5.965, 5.994, 3.45], [3.981, 6.005, 4.808], [3.966, 4.016, 6.165], [5.978, 4.026, 7.579], [5.96, 6.028, 8.935], [4.016, 6.001, 10.293], [0.027, -0.0, 11.664], [2.011, 7.981, 12.966], [2.011, 1.968, 14.341], [7.974, 1.987, 15.734], [7.983, 3.996, 11.642], [2.039, 4.007, 12.98], [2.038, 6.026, 14.376], [0.007, 6.003, 15.758], [3.967, 0.004, 11.613], [5.978, 0.031, 12.979], [5.98, 1.984, 14.383], [4.013, 1.98, 15.759], [4.001, 3.992, 11.589], [5.949, 3.966, 13.017], [5.954, 6.007, 14.397], [3.989, 6.01, 15.781], [0.024, 0.005, 17.181], [1.997, 0.0, 18.561], [2.002, 1.971, 19.942], [0.005, 1.996, 21.366], [0.001, 0.01, 22.795], [2.002, 0.007, 24.204], [2.026, 2.0, 25.629], [0.004, 1.994, 27.021], [0.002, 3.991, 17.144], [2.0, 3.995, 18.553], [1.992, 6.019, 19.946], [0.007, 5.995, 21.387], [0.006, 3.986, 22.79], [2.002, 3.989, 24.203], [1.997, 5.991, 25.603], [0.004, 5.997, 27.019], [3.971, -0.025, 17.18], [5.993, -0.005, 18.57], [5.989, 2.001, 19.964], [3.991, 1.995, 21.372], [3.995, 0.001, 22.786], [5.988, 0.006, 24.202], [5.965, 1.994, 25.634], [3.992, 1.997, 27.016], [3.993, 4.02, 17.131], [5.99, 4.002, 18.552], [5.998, 5.99, 19.979], [3.988, 5.996, 21.371], [3.989, 3.996, 22.781], [5.988, 3.989, 24.201], [5.993, 5.996, 25.607], [3.992, 5.994, 27.015], [0.028, 0.0, 28.444], [2.01, 0.004, 29.811], [2.002, 1.964, 31.204], [0.01, 1.959, 32.63], [-0.001, 3.995, 28.425], [2.004, 3.992, 29.823], [2.012, 6.026, 31.201], [0.004, 6.031, 32.613], [3.966, 0.029, 28.406], [5.98, 0.006, 29.809], [5.989, 1.985, 31.238], [3.986, 1.987, 32.647], [3.997, 3.967, 28.399], [5.987, 3.989, 29.832], [5.979, 6.005, 31.224], [3.992, 6.002, 32.655]]}, "run_times": ["r²SCAN+rVV10 relaxation of a strained layer in VASP, 2 runs (32 atoms): 1,240 to 2,108 s each on 16 vCPUs (AMD EPYC, Intel Xeon).", "r²SCAN and HSE06 levels of a strained layer in VASP, 2 runs (32 atoms): 2,267 to 4,046 s each on 16 vCPUs (AMD EPYC).", "r²SCAN levels of a strained layer, without and with spin–orbit coupling, in VASP, 2 runs (32 atoms): 754 to 776 s each on 16 vCPUs (AMD EPYC, Intel Xeon).", "r²SCAN relaxation of the superlattice in VASP (96 atoms): 1,058 s on 60 vCPUs (AMD EPYC)."]}